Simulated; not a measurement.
{"formula": "HgCd2Te2Se", "space_group": "Cmc2_1", "property": "Seebeck coefficient against doping and temperature", "of": {"carriers": "holes"}, "method": {"name": "Boltzmann equation at a constant relaxation time, on HSE06's bands with spin–orbit coupling, as our own script fitted them to its levels and r²SCAN's", "program": "The DFT code and BoltzTraP2 26.3.1", "known_error": "In our tests on 16 doped crystals with gaps under 1 eV in r²SCAN, it missed 66 measured coefficients by 20 μV/K in the median, and nine in ten by under 70."}, "notes": ["BoltzTraP2 interpolated the bands from 110 k-points that symmetry leaves distinct, and misses further points near the edges by about 1 meV.", "Each mass is that of one parabolic band with as many holes and the same conductivity or Seebeck coefficient. Those are of the holes alone, and count the undoped crystal's own among them.", "The values without an axis are for grains of all orientations side by side.", "While one sign of carrier conducts, the coefficient depends on how the relaxation time changes with energy, and not on its length. The second set of values has scattering in proportion to the density of states, which in doped crystals missed measurements by more, nearly always falling short, and sometimes had the wrong sign.", "The highest power factor is sought among the dopings of 10¹⁷ to 10²¹ per cm³ that give the coefficient the carriers' own sign, and leave the Fermi level within 0.5 eV of the gap.", "Doping only moves the Fermi level in the static crystal's bands, which is crude at 10²¹ per cm³. Phonon drag and polarons are left out, and whether the crystal can be so doped or so heated isn't calculated.", "The remaining notes are on the crystal's structure and ground state.", "Without spin–orbit coupling, a narrow gap in r²SCAN+rVV10 of a compound of Sb, Te, Hg or Tl can be too wide as well as too narrow.", "With spin–orbit coupling a gap in r²SCAN+rVV10 is usually too narrow, so it needn't be nearer the real one than the gap without."], "caution": "Some of these results are doubtful; see the notes after them.", "values": {"net_doping_per_cm3": [1e+18, 1e+19, 1e+20, 1e+21], "seebeck_coefficient_microvolt_per_K": {"300 K": [458, 271, 115, 30], "600 K": [568, 372, 188, 57], "900 K": [500, 426, 236, 82]}, "seebeck_coefficient_with_scattering_by_density_of_states_microvolt_per_K": {"300 K": [351, 177, 76, 13], "600 K": [479, 296, 133, 23], "900 K": [-358, 317, 176, 35]}, "seebeck_coefficient_by_axis_microvolt_per_K": {"a": {"300 K": [468, 279, 117, 30], "600 K": [572, 376, 190, 57], "900 K": [508, 430, 239, 80]}, "b": {"300 K": [432, 248, 108, 31], "600 K": [554, 359, 181, 58], "900 K": [504, 419, 232, 81]}, "c": {"300 K": [491, 297, 122, 29], "600 K": [580, 382, 192, 57], "900 K": [489, 431, 239, 84]}}, "conductivity_over_relaxation_time_1e18_per_ohm_m_s": {"300 K": [0.042, 0.4, 3.8, 32], "600 K": [0.038, 0.38, 3.6, 31], "900 K": [0.04, 0.36, 3.5, 29]}, "conductivity_over_relaxation_time_by_axis_1e18_per_ohm_m_s": {"a": {"300 K": [0.037, 0.36, 3.5, 31], "600 K": [0.035, 0.35, 3.4, 30], "900 K": [0.037, 0.34, 3.3, 28]}, "b": {"300 K": [0.056, 0.52, 4.1, 33], "600 K": [0.043, 0.42, 3.9, 32], "900 K": [0.043, 0.38, 3.7, 30]}, "c": {"300 K": [0.033, 0.34, 3.7, 32], "600 K": [0.035, 0.36, 3.6, 31], "900 K": [0.039, 0.35, 3.5, 29]}}, "undoped_seebeck_coefficient_microvolt_per_K": {"600 K": -528, "900 K": -350}, "undoped_seebeck_coefficient_with_scattering_by_density_of_states_microvolt_per_K": {"600 K": -648, "900 K": -426}, "undoped_seebeck_coefficient_by_axis_microvolt_per_K": {"a": {"600 K": -524, "900 K": -344}, "b": {"600 K": -502, "900 K": -336}, "c": {"600 K": -554, "900 K": -367}}, "undoped_conductivity_over_relaxation_time_1e18_per_ohm_m_s": {"600 K": 0.0016, "900 K": 0.037}, "undoped_conductivity_over_relaxation_time_by_axis_1e18_per_ohm_m_s": {"a": {"600 K": 0.0015, "900 K": 0.033}, "b": {"600 K": 0.0016, "900 K": 0.036}, "c": {"600 K": 0.0018, "900 K": 0.04}}, "undoped_carriers_of_each_sign_per_cm3": {"600 K": 4500000000000000.0, "900 K": 1.2e+17}, "fermi_level_below_the_valence_band_top_eV": {"300 K": [-0.06, 0.0, 0.09, 0.37], "600 K": [-0.2, -0.08, 0.07, 0.36], "900 K": [-0.36, -0.18, 0.02, 0.35]}, "conductivity_mass_in_electron_masses": {"300 K": [0.67, 0.7, 0.75, 0.89], "600 K": [0.75, 0.75, 0.77, 0.91], "900 K": [0.79, 0.79, 0.81, 0.96]}, "seebeck_mass_in_electron_masses": {"300 K": [0.76, 0.8, 0.92, 1.0], "600 K": [0.89, 0.9, 0.93, 0.97], "900 K": [0.93, 0.93, 0.94, 0.95]}, "highest_power_factor_over_relaxation_time_1e10_W_per_m_K2_s": {"300 K": 5.0, "600 K": 14, "900 K": 24}, "doping_at_that_power_factor_per_cm3": {"300 K": 9e+19, "600 K": 2e+20, "900 K": 4e+20}, "seebeck_coefficient_at_that_power_factor_microvolt_per_K": {"300 K": 122, "600 K": 134, "900 K": 143}, "gap_of_these_bands_eV": 0.78}, "structure": {"cell": {"a": 13.528, "b": 7.801, "c": 7.404}, "sites": [["Hg", "4a", 0, 0.1631, 0], ["Cd", "8b", 0.158, 0.3232, 0.4751], ["Te", "8b", 0.1656, 0.3336, 0.8561], ["Se", "4a", 0, 0.1575, 0.361]], "relaxed_in": "r²SCAN+rVV10", "starting_structure": "a calculated one from the Alexandria database"}, "ground_state": {"method": "r²SCAN+rVV10", "program": "dft", "energy_above_hull_meV_per_atom": 35, "magnetic_order": "none"}, "notes_on_the_results": {"notes": ["The bands are r²SCAN's, corrected by a fit to HSE06's own levels at 38 k-points. Near the edges the fit misses a point that is left out of it by about 2 meV, on average.", "The bands have a gap of 0.78 eV, against a gap of 0.43 eV in r²SCAN with spin–orbit coupling.", "Within 0.3 eV of their top, the valence bands have maxima at Γ (one valley) and at Γ (one valley, 0.04 eV lower).", "The undoped crystal's own electrons and holes change the coefficient by 10 μV/K or more up to 10¹⁸ per cm³ at 900 K, and the second set's often at heavier doping and lower temperature too. Those values hang on the gap, and on giving electrons and holes the same relaxation time.", "The undoped values hang on the gap, and the coefficient above all on the assumption that electrons and holes have the same relaxation time. At 600 K they hold only for a perfect crystal, since a real one's defects can outnumber so few carriers. At 300 K the gap is too wide for the sums to give them."]}, "run_times": {"this_property": ["r²SCAN single point, 2 runs (12 atoms): 14 s (3×3×3 k-mesh) and 35 s (5×5×5 k-mesh) on 4 vCPUs (AMD EPYC).", "r²SCAN single point with band energies (12 atoms, 72 k-points, bands at 76 k-points): 23 s on 16 vCPUs (AMD EPYC).", "r²SCAN single point with band energies (12 atoms, 72 k-points, bands at 4 k-points): 23 s on 4 vCPUs (AMD EPYC).", "r²SCAN+SOC single point with band energies, 6 runs (12 atoms, 60 k-points): from 31 s (bands at 4 k-points) to 71 s (bands at 51 k-points) on 16 vCPUs (AMD EPYC), summing to 5.1 min.", "Gaussian-process model of a hybrid's correction to the bands, 3 runs: 1 to 2 s each on 4 vCPUs (Intel Xeon), summing to 5 s.", "HSE06+SOC single point with band energies, 5 runs (12 atoms, 3×3×3 k-mesh, bands at 6 k-points, light settings): 4.2 to 5.6 min each on 16 vCPUs (AMD EPYC), summing to 23 min.", "BoltzTraP2, band interpolation and Boltzmann transport (12 atoms, 14 bands, 110 irreducible k-points): 8 s on 4 vCPUs (Intel Xeon).", "BoltzTraP2, band interpolation and search for valleys (12 atoms, 14 bands, 110 irreducible k-points): 6 s on 4 vCPUs (Intel Xeon).", "Together these used 7.8 vCPU-hours."]}}